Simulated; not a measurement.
{"formula": "MnMoTeO6", "space_group": "P2_12_12", "property": "piezoelectric response", "method": {"name": "r²SCAN+U+rVV10 (U = 1.7 eV on Mn and 2.7 eV on Mo), from the Berry phases and stresses of strained cells, the Born charges and the vibrations at Γ, at 0 K, with those charges from Berry phases, and with the electronic permittivity in HSE06, in its magnetic order", "program": "dft", "known_error": "In our tests of r²SCAN on three crystals like wurtzite, d₃₃ was 2 to 20% from the measured one, and a soft crystal's coefficients, or those whose electrons' and atoms' parts largely cancel, can be much further off; none of those tests was on a magnet."}, "notes": ["Perturbation theory here doesn't take r²SCAN with spin, so the electronic permittivity, on which k² and g rest in part, is HSE06's. In our tests HSE06's electronic permittivity was 5% below the measured one in MnO, and 7 to 25% below PBEsol+U's in four oxides.", "The coefficients are the independent ones of one domain, in Voigt's notation, with x along a and y in the plane of a and b. e is for a held strain, and d for a free crystal.", "The values leave out spin–orbit coupling.", "The remaining notes are on the crystal's structure and ground state.", "In our tests on oxides, the gap in r²SCAN with a U missed measured ones by 0.5 eV on average, and was about as often too wide as too narrow.", "r²SCAN+U+rVV10 can choose the wrong magnetic order, or give one to a crystal that really has none."], "values": {"largest_longitudinal_e_C_per_m2": 0.23, "largest_longitudinal_d_pC_per_N": 4.8, "largest_shear_d_pC_per_N": 15.2, "size_of_hydrostatic_d_pC_per_N": 0.0, "largest_longitudinal_g_mV_m_per_N": 33.7, "largest_thickness_coupling_k2_percent": 0.4, "largest_shear_thickness_coupling_k2_percent": 1.5, "largest_clamped_film_e31f_C_per_m2": 0.41, "largest_harvesting_figure_GPa": 0.9, "e_C_per_m2": {"e14": -0.14, "e25": -0.36, "e36": -0.1}, "d_pC_per_N": {"d14": -7.7, "d25": -15.2, "d36": -2.1}, "elastic_constants_GPa": {"C11": 154, "C12": 75.6, "C13": 37.2, "C22": 148, "C23": 20.2, "C33": 87.0, "C44": 17.7, "C55": 24.0, "C66": 48.1}}, "structure": {"cell": {"a": 5.111, "b": 5.279, "c": 8.885}, "sites": [["Mn", "2a", 0, 0, 0.0222], ["Mo", "2b", 0, 0.5, 0.6864], ["Te", "2b", 0, 0.5, 0.2537], ["O", "4c", 0.1614, 0.2943, 0.5699], ["O", "4c", 0.2136, 0.6767, 0.1144], ["O", "4c", 0.2503, 0.1869, 0.2091]], "relaxed_in": "r²SCAN+U+rVV10 (U = 1.7 eV on Mn and 2.7 eV on Mo)", "starting_structure": "a calculated one from the Materials Project"}, "ground_state": {"method": "r²SCAN+U+rVV10", "program": "dft", "energy_above_hull_meV_per_atom": 22, "magnetic_order": "antiferromagnetic"}, "notes_on_the_results": {"notes": ["The longitudinal e is largest in size along (x, y, z) = (0.58, 0.58, 0.58), at −0.23 C/m². Of that, −0.39 comes from the electrons with the atoms held, and +0.16 from the atoms' shifts, to which the vibration at 63 cm⁻¹ (54% Te, 28% O and 15% Mo, by kinetic energy) gives +0.14.", "A plate's most nearly longitudinal thickness vibration has a coupling k² of up to 0.4%, with the plate's normal along (x, y, z) = (0.44, 0.47, 0.76). Along it, the static permittivity with the cell held is 13.5, and the stiffness against stretching is 91 GPa. A shear thickness vibration's k² is up to 1.5%, with the normal along (x, y, z) = (0.71, 0.71, 0.00). Its motion is along (x, y, z) = (0.00, 0.00, 1.00), with an e of 0.25 C/m² in size and a stiffness at zero field of 20.8 GPa. The static permittivity along that normal is 22.1.", "In a film that its substrate holds in the plane, the transverse coefficient e₃₁,f, which is the charge on its faces for a stretch in the plane, is up to 0.41 C/m² in size, with the film's normal along (x, y, z) = (0.34, 0.86, 0.39). With that normal, e₃₁,f is +0.41 C/m² for a stretch along (x, y, z) = (−0.68, −0.06, 0.73), against −0.12 for one across that. Of the +0.41, +0.55 comes from the electrons with the atoms held, and −0.14 from the atoms' shifts, to which the vibration at 63 cm⁻¹ (54% Te, 28% O and 15% Mo, by kinetic energy) gives −0.38. The harvesting figure e₃₁,f²/ε is up to 0.9 GPa, with the normal along (x, y, z) = (0.40, 0.77, 0.51), where e₃₁,f is 0.40 C/m² in size and the film's relative permittivity is 19.7.", "In size, the largest longitudinal d is 4.8 pC/N, along (x, y, z) = (0.58, 0.58, 0.58). The largest voltage coefficient g of a plate with electrodes on its faces, which is d over the free crystal's permittivity, both along its normal, is 33.7 mV m/N, along (x, y, z) = (0.53, 0.47, 0.71). The largest shear coefficient of any cut is 15.2 pC/N in size, with the field along b, and the shear in the plane normal to the field. The crystal isn't polar, so an equal pressure on all sides gives no polarisation.", "For comparison, the crystal was relaxed again and calculated wholly in PBEsol, with a U of 3.9 eV on Mn and 4.38 eV on Mo, without dispersion forces. Its volume there is 0.8% larger. That gives a largest longitudinal e of 0.20 C/m² and d of 4.1 pC/N. That relaxation, and any run in PBEsol with phonons or Berry phases, count in this record's times, but not in its values."]}, "run_times": {"this_property": ["r²SCAN+U+rVV10 finite-difference Γ-point phonons with their ground state (18 atoms, 72 k-points, spin-polarised): 46 min on 16 vCPUs (AMD EPYC).", "r²SCAN+U+rVV10 single point with Berry-phase polarisation, 35 runs (18 atoms, spin-polarised): from 70 s (75 k-points) to 2.5 min (144 k-points) on 16 vCPUs (AMD EPYC), summing to 67 min.", "HSE06 single point (18 atoms, 18 k-points, spin-polarised): 40 s on 16 vCPUs (AMD EPYC).", "HSE06 DFPT permittivity and Born charges with their ground state (18 atoms, 18 k-points, spin-polarised): 8.9 min on 32 vCPUs (AMD EPYC).", "PBEsol+U single point (18 atoms, 36 k-points, spin-polarised): 36 s on 4 vCPUs (AMD EPYC).", "PBEsol+U relaxation, 2 runs (18 atoms, spin-polarised): 24 s (36 k-points, 9 steps) and 26 s (150 k-points, 2 steps) on 16 vCPUs (AMD EPYC).", "PBEsol+U single point with band energies, 4 runs (18 atoms, 150 k-points, spin-polarised): from 21 s (bands at 10 k-points) to 34 s (bands at 103 k-points) on 16 vCPUs (AMD EPYC), summing to 99 s.", "PBEsol+U DFPT Γ-point phonons, permittivity and Born charges with their ground state (18 atoms, 72 k-points, 192-point k-mesh for the field's response in a reduced basis, spin-polarised): 26 min on 16 vCPUs (AMD EPYC).", "PBEsol+U single point with Berry-phase polarisation, 3 runs (18 atoms, 75 k-points, spin-polarised): 2.3 to 2.5 min each on 4 vCPUs (AMD EPYC), summing to 7.2 min.", "PBEsol+U single point with Berry-phase polarisation, 4 runs (18 atoms, 75 k-points, spin-polarised): 67 to 77 s each on 16 vCPUs (AMD EPYC), summing to 4.7 min.", "Together these used 44 vCPU-hours."]}}